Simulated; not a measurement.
{"material": "amorphous In₀.₇Si₀.₃O₁N₀.₄₃ on Ge", "family": "amorphous insulators on silicon, germanium and other cubic channels", "design": {"channel": "Ge", "host": "In", "guest": "Si", "share": 0.3, "nitrogen": 0.3}, "what": "one periodic stack of amorphous In₀.₇Si₀.₃O₁N₀.₄₃ and Ge(001), with two interfaces", "formula": "In42Ge88N30O70Si18", "method": "A stack is periodic, with two abrupt interfaces on Ge(001), and has no native oxide, interlayer, hydrogen or fixed charge. The insulator has just enough extra anions to take the electrons of the faces' cut bonds. The insulator was melted and quenched between the faces by the learned potential PET-MAD, with every mass set to 25 u, under restraints that keep the channel whole, its back bonds free of anions, the anions apart and the film unpolarised. Then r²SCAN relaxed it for up to about eight steps at one k-point, with the channel's inner planes held, and lined up the two sides by the potentials at their atoms. The insulator's edges are medians over 5 cells of the glass alone, which PET-MAD quenched and r²SCAN relaxed. They are from PBE0 with 1/ε∞ of exact exchange, in one snapshot of PET-MAD's zero-point and 300 K vibrations. The channel's edges are HSE06's at r²SCAN's lattice, with the valence edge raised as spin–orbit coupling raises r²SCAN's. The code is our DFT code, but for the channel's lattice and spin–orbit shift and the glass's ε∞, which are VASP's.", "check_against_measurements": {"summary": "This method failed its check, against internal photoemission from one group on 12 channels and photoemission from seven groups on silicon. Between channels, a change in the insulator's conduction edge over the channel's valence edge was 0.68 eV off (root mean square), where 0.5 was allowed and predicting no change gives 0.70. A change of insulator was 0.69 eV off for electrons, against 0.64, and 0.87 for holes, against 0.92. Without silica, both were about twice as far off as predicting no change. Against internal photoemission, the conduction edges of insulators other than silica lay 0.5 eV too low on silicon, on average, and 0.5 eV too high on germanium. Barriers for holes were 0.7 eV too high on average, and Al₂O₃'s and HfO₂'s on silicon 0.9 to 2.3 eV too high. Nine of the alloy channels weren't compared, SiGe among them. The channel's gap, which the barrier for electrons subtracts, is unchecked, as are the density, the permittivity and the bonds.", "properties": {}}, "caveats": ["The potential feels no long-range field, and it sets where the ions near the interface end up, and so the interface's dipole. Melting eight pairs again in r²SCAN moved their mean barriers by up to 0.7 eV, and the standard errors leave that out.", "A stack has a gap if r²SCAN gives it over 0.3 eV at its one k-point. The others are averaged in, and the mean is unsound if they are the majority.", "By our own rule, a cell is partly crystallised if its cations' strongest Bragg peak is over half a perfect crystal's. Glassy ones have 0.15 to 0.4 of it, and some lie between.", "The hybrid's gaps of these glasses can miss those of real films by about 2 eV either way. Silica's is 9.9 eV against a measured 8.9 (Afanas'ev and Stesmans, 2000)."], "this_stack": {"electron_barrier_ev": 0.205, "hole_barrier_ev": 1.826, "r2scan_gap_at_one_k_point_ev": 0.347}, "mean_of_all_stacks": {"electron_barrier_ev": null, "hole_barrier_ev": null, "percent_with_a_gap": 40.0}, "partly_crystallised": false, "strongest_bragg_peak_of_the_cations": 0.246, "mean_atom_of_the_channel_faces": {"bonds_to_insulator_anions": 2.0, "bonds_to_insulator_cations": 0.062, "bonds_along_the_face": 0.0, "share_with_under_four_bonds": 0.062}, "largest_force_left_ev_angstrom": 0.095, "quench_ps": 13.8, "structure_from_learned_potential": {"lattice_angstrom": [[11.361, 0.0, 0.0], [0.0, 11.361, 0.0], [0.0, 0.0, 33.983]], "sites_fractional": [["Ge", 0.0052, 0.9964, 0.4081], ["Ge", 0.2075, 0.2134, 0.4145], ["Ge", 0.0228, 0.5314, 0.4181], ["Ge", 0.2368, 0.7324, 0.412], ["Ge", 0.5163, 0.9999, 0.4246], ["Ge", 0.7156, 0.2236, 0.42], ["Ge", 0.5302, 0.4855, 0.4204], ["Ge", 0.8092, 0.815, 0.4349], ["Ge", 0.1176, 0.3761, 0.3763], ["Ge", 0.3736, 0.1143, 0.3799], ["Ge", 0.1294, 0.8687, 0.3694], ["Ge", 0.3899, 0.6149, 0.3794], ["Ge", 0.6304, 0.3672, 0.3725], ["Ge", 0.8655, 0.1249, 0.376], ["Ge", 0.643, 0.8721, 0.3828], ["Ge", 0.8704, 0.6433, 0.3828], ["Ge", 0.9942, 0.2506, 0.3349], ["Ge", 0.2547, 0.0003, 0.3334], ["Ge", 0.9943, 0.7456, 0.3337], ["Ge", 0.2549, 0.4979, 0.3363], ["Ge", 0.4953, 0.2441, 0.3354], ["Ge", 0.7458, 0.9983, 0.3348], ["Ge", 0.5075, 0.7497, 0.3382], ["Ge", 0.7563, 0.5056, 0.3366], ["Ge", 0.125, 0.125, 0.2925], ["Ge", 0.375, 0.375, 0.2925], ["Ge", 0.125, 0.625, 0.2925], ["Ge", 0.375, 0.875, 0.2925], ["Ge", 0.625, 0.125, 0.2925], ["Ge", 0.875, 0.375, 0.2925], ["Ge", 0.625, 0.625, 0.2925], ["Ge", 0.875, 0.875, 0.2925], ["Ge", 0.0, 0.0, 0.2507], ["Ge", 0.25, 0.25, 0.2507], ["Ge", 0.0, 0.5, 0.2507], ["Ge", 0.25, 0.75, 0.2507], ["Ge", 0.5, 0.0, 0.2507], ["Ge", 0.75, 0.25, 0.2507], ["Ge", 0.5, 0.5, 0.2507], ["Ge", 0.75, 0.75, 0.2507], ["Ge", 0.125, 0.375, 0.2089], ["Ge", 0.375, 0.125, 0.2089], ["Ge", 0.125, 0.875, 0.2089], ["Ge", 0.375, 0.625, 0.2089], ["Ge", 0.625, 0.375, 0.2089], ["Ge", 0.875, 0.125, 0.2089], ["Ge", 0.625, 0.875, 0.2089], ["Ge", 0.875, 0.625, 0.2089], ["Ge", 0.0, 0.25, 0.1672], ["Ge", 0.25, 0.0, 0.1672], ["Ge", 0.0, 0.75, 0.1672], ["Ge", 0.25, 0.5, 0.1672], ["Ge", 0.5, 0.25, 0.1672], ["Ge", 0.75, 0.0, 0.1672], ["Ge", 0.5, 0.75, 0.1672], ["Ge", 0.75, 0.5, 0.1672], ["Ge", 0.125, 0.125, 0.1254], ["Ge", 0.375, 0.375, 0.1254], ["Ge", 0.125, 0.625, 0.1254], ["Ge", 0.375, 0.875, 0.1254], ["Ge", 0.625, 0.125, 0.1254], ["Ge", 0.875, 0.375, 0.1254], ["Ge", 0.625, 0.625, 0.1254], ["Ge", 0.875, 0.875, 0.1254], ["Ge", 0.0011, 0.0033, 0.0843], ["Ge", 0.2516, 0.2435, 0.084], ["Ge", 0.9997, 0.502, 0.0837], ["Ge", 0.2573, 0.7446, 0.0827], ["Ge", 0.5044, 0.0016, 0.08], ["Ge", 0.7449, 0.2482, 0.083], ["Ge", 0.4976, 0.5046, 0.0813], ["Ge", 0.7503, 0.7521, 0.0809], ["Ge", 0.1213, 0.367, 0.0456], ["Ge", 0.3733, 0.1254, 0.0392], ["Ge", 0.1383, 0.883, 0.0465], ["Ge", 0.373, 0.6233, 0.0345], ["Ge", 0.6115, 0.3661, 0.0416], ["Ge", 0.8655, 0.1151, 0.0421], ["Ge", 0.6375, 0.8828, 0.0349], ["Ge", 0.8817, 0.628, 0.0401], ["Ge", 0.9741, 0.261, 0.005], ["Ge", 0.2645, 0.9823, 0.9962], ["Ge", 0.015, 0.7685, 0.0042], ["Ge", 0.2482, 0.4658, 0.9985], ["Ge", 0.4646, 0.2699, 0.9944], ["Ge", 0.8047, 0.9708, 0.9908], ["Ge", 0.4949, 0.7752, 0.9926], ["Ge", 0.7591, 0.4803, 0.0053], ["In", 0.4522, 0.1183, 0.5699], ["O", 0.1413, 0.517, 0.9627], ["N", 0.3931, 0.1664, 0.6258], ["In", 0.816, 0.9564, 0.5824], ["In", 0.5169, 0.2824, 0.496], ["In", 0.8064, 0.2153, 0.8284], ["O", 0.7252, 0.3822, 0.8385], ["In", 0.1227, 0.9492, 0.8194], ["O", 0.6064, 0.1232, 0.4392], ["O", 0.6779, 0.5886, 0.7858], ["N", 0.4241, 0.293, 0.7252], ["In", 0.5318, 0.3044, 0.7765], ["O", 0.7053, 0.8882, 0.6862], ["In", 0.2726, 0.1928, 0.7402], ["O", 0.2421, 0.2611, 0.4621], ["O", 0.413, 0.1523, 0.8032], ["O", 0.0661, 0.9911, 0.876], ["N", 0.9149, 0.0481, 0.5399], ["In", 0.5238, 0.6916, 0.7736], ["Si", 0.6741, 0.6319, 0.9313], ["O", 0.3969, 0.5741, 0.4987], ["N", 0.8542, 0.3984, 0.5301], ["O", 0.8841, 0.5037, 0.7694], ["In", 0.0762, 0.1616, 0.8985], ["In", 0.308, 0.3499, 0.9111], ["O", 0.825, 0.0362, 0.6384], ["O", 0.8686, 0.272, 0.6907], ["In", 0.5653, 0.4383, 0.8633], ["N", 0.9529, 0.522, 0.884], ["O", 0.3036, 0.7916, 0.4548], ["Si", 0.0536, 0.2182, 0.7908], ["In", 0.3114, 0.9062, 0.5061], ["O", 0.7912, 0.9296, 0.7832], ["In", 0.235, 0.9182, 0.6334], ["O", 0.7375, 0.5969, 0.7109], ["O", 0.4341, 0.0078, 0.7293], ["N", 0.4034, 0.5608, 0.7553], ["O", 0.224, 0.8112, 0.7972], ["Si", 0.1029, 0.4286, 0.624], ["N", 0.5668, 0.6802, 0.5435], ["O", 0.0817, 0.8025, 0.6182], ["O", 0.0156, 0.2365, 0.9562], ["In", 0.7121, 0.6671, 0.5841], ["In", 0.0341, 0.4217, 0.5143], ["N", 0.1157, 0.2621, 0.53], ["O", 0.5893, 0.4476, 0.5167], ["O", 0.264, 0.8661, 0.6992], ["O", 0.686, 0.5206, 0.9615], ["Si", 0.824, 0.9561, 0.6788], ["In", 0.7579, 0.2277, 0.6429], ["In", 0.9928, 0.4226, 0.9355], ["Si", 0.4963, 0.5515, 0.5314], ["O", 0.6878, 0.388, 0.7451], ["O", 0.4358, 0.4894, 0.5722], ["Si", 0.7784, 0.0798, 0.9012], ["In", 0.7553, 0.4678, 0.4833], ["O", 0.8582, 0.7783, 0.6016], ["N", 0.3597, 0.2313, 0.5283], ["In", 0.1998, 0.6582, 0.9208], ["O", 0.8878, 0.1601, 0.8829], ["O", 0.3035, 0.7941, 0.8947], ["O", 0.8713, 0.0293, 0.7178], ["O", 0.9489, 0.4765, 0.4608], ["O", 0.2676, 0.5185, 0.8892], ["N", 0.2027, 0.1681, 0.682], ["In", 0.5215, 0.4887, 0.6293], ["Si", 0.353, 0.5247, 0.8012], ["N", 0.5451, 0.8486, 0.8097], ["In", 0.7915, 0.2056, 0.5301], ["N", 0.9284, 0.8789, 0.9771], ["N", 0.1571, 0.8031, 0.5232], ["N", 0.546, 0.1807, 0.9631], ["O", 0.3049, 0.9864, 0.8459], ["Si", 0.9031, 0.9937, 0.7647], ["O", 0.471, 0.362, 0.4442], ["O", 0.7939, 0.058, 0.9479], ["Si", 0.2443, 0.1832, 0.6332], ["O", 0.1214, 0.3364, 0.9007], ["O", 0.4903, 0.7823, 0.7164], ["In", 0.0553, 0.9016, 0.9309], ["In", 0.7621, 0.2091, 0.7356], ["In", 0.2264, 0.6409, 0.4918], ["O", 0.7582, 0.9637, 0.8764], ["In", 0.1671, 0.6904, 0.5762], ["O", 0.6615, 0.1438, 0.6882], ["O", 0.6738, 0.1777, 0.8937], ["N", 0.1735, 0.0743, 0.6064], ["O", 0.4373, 0.9368, 0.5516], ["In", 0.0357, 0.1591, 0.5761], ["O", 0.5821, 0.7286, 0.9507], ["O", 0.4411, 0.4111, 0.8181], ["O", 0.8094, 0.6821, 0.9254], ["O", 0.6246, 0.586, 0.8895], ["O", 0.1001, 0.1053, 0.4287], ["Si", 0.7482, 0.5182, 0.7497], ["O", 0.7441, 0.7934, 0.481], ["O", 0.4161, 0.6292, 0.8281], ["In", 0.4845, 0.8046, 0.5989], ["Si", 0.9101, 0.6706, 0.8896], ["N", 0.1431, 0.6213, 0.4359], ["N", 0.098, 0.2974, 0.7502], ["O", 0.1572, 0.5648, 0.6328], ["O", 0.3068, 0.7741, 0.6025], ["Si", 0.0692, 0.5781, 0.6737], ["O", 0.657, 0.5537, 0.4416], ["O", 0.011, 0.306, 0.8264], ["O", 0.9933, 0.4491, 0.5941], ["In", 0.4966, 0.2061, 0.6742], ["O", 0.764, 0.496, 0.5983], ["In", 0.338, 0.9687, 0.9119], ["O", 0.8808, 0.3889, 0.9865], ["Si", 0.4103, 0.8945, 0.7004], ["N", 0.5837, 0.6698, 0.6293], ["In", 0.3722, 0.8045, 0.8374], ["O", 0.7427, 0.2813, 0.4683], ["O", 0.6588, 0.8812, 0.5708], ["O", 0.3871, 0.8839, 0.975], ["N", 0.2052, 0.5033, 0.8038], ["O", 0.4785, 0.0643, 0.8964], ["N", 0.1679, 0.5316, 0.54], ["N", 0.3477, 0.3652, 0.9725], ["N", 0.1963, 0.0231, 0.9485], ["O", 0.0489, 0.4306, 0.6704], ["N", 0.8506, 0.7094, 0.8458], ["O", 0.0331, 0.7396, 0.9004], ["In", 0.0813, 0.481, 0.7584], ["Si", 0.8591, 0.4055, 0.5808], ["In", 0.5934, 0.8425, 0.5128], ["In", 0.8188, 0.5366, 0.8294], ["O", 0.4862, 0.3065, 0.8961], ["In", 0.641, 0.7239, 0.6839], ["O", 0.1371, 0.7598, 0.9694], ["O", 0.953, 0.6411, 0.6559], ["O", 0.6016, 0.3277, 0.6385], ["In", 0.1579, 0.7821, 0.7415], ["In", 0.0277, 0.9308, 0.5048], ["N", 0.9364, 0.9112, 0.4477], ["Si", 0.5422, 0.1795, 0.9141], ["In", 0.0411, 0.2406, 0.694], ["Si", 0.3, 0.1264, 0.8311], ["O", 0.4846, 0.9437, 0.4731], ["O", 0.2684, 0.1987, 0.8709], ["Si", 0.9557, 0.7716, 0.6369], ["O", 0.4306, 0.9144, 0.653], ["O", 0.6089, 0.1719, 0.5364], ["N", 0.8582, 0.2555, 0.5919], ["Si", 0.2259, 0.1949, 0.5048], ["N", 0.9276, 0.1328, 0.7842], ["O", 0.0248, 0.9131, 0.7658], ["N", 0.1781, 0.1272, 0.7987], ["O", 0.2005, 0.0525, 0.5013], ["In", 0.2783, 0.3828, 0.5594], ["In", 0.409, 0.4728, 0.7031], ["N", 0.1949, 0.3207, 0.6139], ["In", 0.5455, 0.0179, 0.7816], ["O", 0.9336, 0.8634, 0.6723], ["In", 0.7288, 0.8407, 0.8331], ["In", 0.1122, 0.4571, 0.8531], ["N", 0.6592, 0.1681, 0.7864], ["N", 0.1132, 0.6195, 0.7179]]}, "structure_after_r2scan": {"lattice_angstrom": [[11.361, 0.0, 0.0], [0.0, 11.361, 0.0], [0.0, 0.0, 33.983]], "sites_fractional": [["Ge", 0.0031, 0.9983, 0.4093], ["Ge", 0.2041, 0.2164, 0.4161], ["Ge", 0.0194, 0.5339, 0.4191], ["Ge", 0.2356, 0.7347, 0.413], ["Ge", 0.5121, 0.004, 0.425], ["Ge", 0.7146, 0.2256, 0.4205], ["Ge", 0.5265, 0.4857, 0.4214], ["Ge", 0.7999, 0.8262, 0.4371], ["Ge", 0.1164, 0.3779, 0.3769], ["Ge", 0.3703, 0.1182, 0.3806], ["Ge", 0.1277, 0.8704, 0.3701], ["Ge", 0.3885, 0.6162, 0.3799], ["Ge", 0.6292, 0.3692, 0.3725], ["Ge", 0.8652, 0.1277, 0.376], ["Ge", 0.6374, 0.8757, 0.3826], ["Ge", 0.8673, 0.6446, 0.3828], ["Ge", 0.9953, 0.2517, 0.335], ["Ge", 0.2541, 0.0009, 0.3338], ["Ge", 0.9937, 0.7455, 0.3344], ["Ge", 0.254, 0.4985, 0.3368], ["Ge", 0.4952, 0.2441, 0.3358], ["Ge", 0.7463, 0.999, 0.3352], ["Ge", 0.5067, 0.7485, 0.338], ["Ge", 0.7563, 0.5059, 0.3364], ["Ge", 0.125, 0.125, 0.2925], ["Ge", 0.375, 0.375, 0.2925], ["Ge", 0.125, 0.625, 0.2925], ["Ge", 0.375, 0.875, 0.2925], ["Ge", 0.625, 0.125, 0.2925], ["Ge", 0.875, 0.375, 0.2925], ["Ge", 0.625, 0.625, 0.2925], ["Ge", 0.875, 0.875, 0.2925], ["Ge", 0.0, 0.0, 0.2507], ["Ge", 0.25, 0.25, 0.2507], ["Ge", 0.0, 0.5, 0.2507], ["Ge", 0.25, 0.75, 0.2507], ["Ge", 0.5, 0.0, 0.2507], ["Ge", 0.75, 0.25, 0.2507], ["Ge", 0.5, 0.5, 0.2507], ["Ge", 0.75, 0.75, 0.2507], ["Ge", 0.125, 0.375, 0.2089], ["Ge", 0.375, 0.125, 0.2089], ["Ge", 0.125, 0.875, 0.2089], ["Ge", 0.375, 0.625, 0.2089], ["Ge", 0.625, 0.375, 0.2089], ["Ge", 0.875, 0.125, 0.2089], ["Ge", 0.625, 0.875, 0.2089], ["Ge", 0.875, 0.625, 0.2089], ["Ge", 0.0, 0.25, 0.1672], ["Ge", 0.25, 0.0, 0.1672], ["Ge", 0.0, 0.75, 0.1672], ["Ge", 0.25, 0.5, 0.1672], ["Ge", 0.5, 0.25, 0.1672], ["Ge", 0.75, 0.0, 0.1672], ["Ge", 0.5, 0.75, 0.1672], ["Ge", 0.75, 0.5, 0.1672], ["Ge", 0.125, 0.125, 0.1254], ["Ge", 0.375, 0.375, 0.1254], ["Ge", 0.125, 0.625, 0.1254], ["Ge", 0.375, 0.875, 0.1254], ["Ge", 0.625, 0.125, 0.1254], ["Ge", 0.875, 0.375, 0.1254], ["Ge", 0.625, 0.625, 0.1254], ["Ge", 0.875, 0.875, 0.1254], ["Ge", 0.9996, 0.0051, 0.085], ["Ge", 0.2488, 0.2457, 0.0844], ["Ge", 0.9968, 0.5037, 0.0836], ["Ge", 0.2551, 0.7456, 0.0837], ["Ge", 0.5029, 0.0038, 0.0808], ["Ge", 0.7404, 0.2522, 0.0828], ["Ge", 0.4973, 0.5014, 0.0808], ["Ge", 0.7488, 0.754, 0.0818], ["Ge", 0.1168, 0.3675, 0.0452], ["Ge", 0.3674, 0.1238, 0.04], ["Ge", 0.1324, 0.8807, 0.0474], ["Ge", 0.3686, 0.6229, 0.0356], ["Ge", 0.6036, 0.3605, 0.0379], ["Ge", 0.8644, 0.1198, 0.0433], ["Ge", 0.6345, 0.8835, 0.0363], ["Ge", 0.877, 0.6317, 0.0398], ["Ge", 0.97, 0.2619, 0.0039], ["Ge", 0.2631, 0.9751, 0.9984], ["Ge", 0.0031, 0.7785, 0.0041], ["Ge", 0.2398, 0.4729, 0.9996], ["Ge", 0.4445, 0.2622, 0.9912], ["Ge", 0.7961, 0.9805, 0.9929], ["Ge", 0.4905, 0.7732, 0.9965], ["Ge", 0.7519, 0.4844, 0.0067], ["In", 0.4408, 0.1248, 0.5727], ["O", 0.1326, 0.5251, 0.9642], ["N", 0.3786, 0.1689, 0.6288], ["In", 0.8066, 0.9657, 0.5867], ["In", 0.5044, 0.2933, 0.4998], ["In", 0.7568, 0.2224, 0.8326], ["O", 0.6889, 0.395, 0.8407], ["In", 0.1005, 0.9411, 0.8201], ["O", 0.6093, 0.1211, 0.4379], ["O", 0.6528, 0.5927, 0.7886], ["N", 0.3933, 0.3098, 0.7256], ["In", 0.5023, 0.3068, 0.7759], ["O", 0.6996, 0.8905, 0.6863], ["In", 0.2492, 0.1962, 0.7428], ["O", 0.238, 0.264, 0.4637], ["O", 0.3786, 0.1542, 0.799], ["O", 0.0468, 0.0044, 0.8769], ["N", 0.9041, 0.0528, 0.5423], ["In", 0.5113, 0.7041, 0.7755], ["Si", 0.6671, 0.6373, 0.9329], ["O", 0.3895, 0.5785, 0.4991], ["N", 0.8445, 0.4005, 0.5307], ["O", 0.8603, 0.503, 0.7753], ["In", 0.0471, 0.186, 0.8857], ["In", 0.2912, 0.3526, 0.9126], ["O", 0.8124, 0.0489, 0.6422], ["O", 0.8501, 0.2815, 0.6935], ["In", 0.5245, 0.4717, 0.8599], ["N", 0.9379, 0.5328, 0.8863], ["O", 0.2983, 0.7945, 0.4563], ["Si", 0.0274, 0.22, 0.7929], ["In", 0.3029, 0.9107, 0.5072], ["O", 0.7421, 0.954, 0.7864], ["In", 0.2278, 0.9204, 0.6358], ["O", 0.7301, 0.6025, 0.7153], ["O", 0.4299, 0.0104, 0.7295], ["N", 0.3626, 0.5991, 0.7561], ["O", 0.2158, 0.8101, 0.7984], ["Si", 0.0884, 0.4308, 0.6237], ["N", 0.5576, 0.6892, 0.5448], ["O", 0.0761, 0.8055, 0.6203], ["O", 0.9994, 0.2399, 0.9544], ["In", 0.7043, 0.6757, 0.5852], ["In", 0.025, 0.4269, 0.5159], ["N", 0.1041, 0.2661, 0.5306], ["O", 0.5819, 0.4562, 0.5182], ["O", 0.2686, 0.855, 0.7008], ["O", 0.6861, 0.5222, 0.9611], ["Si", 0.8163, 0.9641, 0.6816], ["In", 0.742, 0.2385, 0.6454], ["In", 0.9812, 0.4317, 0.938], ["Si", 0.4879, 0.5601, 0.5325], ["O", 0.6637, 0.3955, 0.7471], ["O", 0.4254, 0.4986, 0.5731], ["Si", 0.7564, 0.0873, 0.9045], ["In", 0.7485, 0.4694, 0.4838], ["O", 0.8513, 0.7867, 0.6038], ["N", 0.3487, 0.238, 0.5311], ["In", 0.1908, 0.6692, 0.9222], ["O", 0.8598, 0.1683, 0.8834], ["O", 0.296, 0.8068, 0.8983], ["O", 0.8514, 0.0353, 0.722], ["O", 0.9449, 0.4813, 0.4617], ["O", 0.2582, 0.5273, 0.8906], ["N", 0.1832, 0.1719, 0.6837], ["In", 0.5084, 0.5009, 0.6312], ["Si", 0.3255, 0.5387, 0.802], ["N", 0.5255, 0.8538, 0.8134], ["In", 0.7818, 0.2097, 0.5319], ["N", 0.9192, 0.8915, 0.9773], ["N", 0.1474, 0.8073, 0.5239], ["N", 0.4776, 0.1646, 0.9527], ["O", 0.2774, 0.9884, 0.846], ["Si", 0.8661, 0.0076, 0.7709], ["O", 0.4687, 0.3624, 0.4455], ["O", 0.7672, 0.0732, 0.9518], ["Si", 0.2296, 0.1855, 0.6352], ["O", 0.1084, 0.3501, 0.9025], ["O", 0.492, 0.7872, 0.7177], ["In", 0.0495, 0.9179, 0.9316], ["In", 0.743, 0.2203, 0.739], ["In", 0.2184, 0.6454, 0.4928], ["O", 0.7358, 0.9672, 0.8818], ["In", 0.1589, 0.696, 0.5774], ["O", 0.6409, 0.1597, 0.6911], ["O", 0.6526, 0.1859, 0.894], ["N", 0.1637, 0.0757, 0.6076], ["O", 0.4294, 0.9439, 0.552], ["In", 0.0263, 0.1649, 0.5777], ["O", 0.5732, 0.7274, 0.9539], ["O", 0.4096, 0.421, 0.8129], ["O", 0.7994, 0.6945, 0.9271], ["O", 0.617, 0.5957, 0.8904], ["O", 0.098, 0.1075, 0.4296], ["Si", 0.7286, 0.5218, 0.7538], ["O", 0.7352, 0.8039, 0.4828], ["O", 0.4029, 0.6284, 0.8317], ["In", 0.4773, 0.8124, 0.6005], ["Si", 0.8989, 0.6835, 0.8909], ["N", 0.1398, 0.6245, 0.436], ["N", 0.0724, 0.3014, 0.7529], ["O", 0.1435, 0.566, 0.633], ["O", 0.2999, 0.7788, 0.6031], ["Si", 0.0565, 0.5769, 0.6741], ["O", 0.6515, 0.5563, 0.4423], ["O", 0.011, 0.3013, 0.8326], ["O", 0.9834, 0.4539, 0.5923], ["In", 0.4777, 0.2234, 0.6764], ["O", 0.7558, 0.5047, 0.5983], ["In", 0.3293, 0.9924, 0.912], ["O", 0.8777, 0.3954, 0.9897], ["Si", 0.41, 0.8976, 0.7007], ["N", 0.5765, 0.6766, 0.6307], ["In", 0.3575, 0.8114, 0.841], ["O", 0.7405, 0.2831, 0.4685], ["O", 0.6503, 0.8906, 0.573], ["O", 0.3853, 0.8805, 0.9793], ["N", 0.1776, 0.5239, 0.8046], ["O", 0.4602, 0.0751, 0.8817], ["N", 0.1601, 0.5374, 0.5409], ["N", 0.3369, 0.3727, 0.9729], ["N", 0.1958, 0.0225, 0.9527], ["O", 0.0272, 0.4314, 0.6685], ["N", 0.8336, 0.7179, 0.8473], ["O", 0.0231, 0.7527, 0.8997], ["In", 0.0504, 0.4835, 0.7609], ["Si", 0.8472, 0.4102, 0.5812], ["In", 0.5848, 0.8524, 0.5149], ["In", 0.7926, 0.5429, 0.8359], ["O", 0.4652, 0.3206, 0.8903], ["In", 0.6397, 0.7252, 0.6849], ["O", 0.123, 0.7667, 0.9695], ["O", 0.9432, 0.6506, 0.659], ["O", 0.5841, 0.338, 0.639], ["In", 0.2191, 0.7285, 0.7442], ["In", 0.019, 0.9384, 0.5073], ["N", 0.9309, 0.9169, 0.4491], ["Si", 0.512, 0.1874, 0.9057], ["In", 0.0218, 0.2459, 0.6956], ["Si", 0.2718, 0.126, 0.8298], ["O", 0.4782, 0.9509, 0.4733], ["O", 0.2443, 0.2044, 0.8689], ["Si", 0.9492, 0.7802, 0.6393], ["O", 0.4268, 0.919, 0.6532], ["O", 0.5985, 0.1794, 0.5383], ["N", 0.8451, 0.2621, 0.594], ["Si", 0.2168, 0.1999, 0.5067], ["N", 0.8888, 0.153, 0.7872], ["O", 0.9735, 0.9197, 0.7785], ["N", 0.1475, 0.1229, 0.7984], ["O", 0.1927, 0.0572, 0.5032], ["In", 0.2692, 0.39, 0.5612], ["In", 0.377, 0.4901, 0.7043], ["N", 0.182, 0.3231, 0.6145], ["In", 0.5314, 0.0203, 0.7834], ["O", 0.9288, 0.8774, 0.673], ["In", 0.7095, 0.848, 0.8368], ["In", 0.0976, 0.4729, 0.8558], ["N", 0.6281, 0.1785, 0.7881], ["N", 0.1114, 0.6031, 0.7178]]}, "definitions": "The barrier for holes is the channel's valence edge less the insulator's, and that for electrons is the insulator's conduction edge less the channel's. By our own rule, the glass's valence edge passes over one filled level for every 20 anions, which in oxides usually puts it 0.2 to 0.7 eV under the highest, and with nitrogen can put it further. Its conduction edge passes over up to as many empty levels that are spread over fewer than ten atoms.", "notes_on_the_results": {"why_null": "Most of this design's stacks have no gap, so charge can cross their interfaces and pin the line-up. The mean barriers are left null, as are those of each stack with no gap."}, "run_times": ["r²SCAN and HSE06 on the channel's crystal in our DFT code (8 atoms): 44 s on 16 vCPUs (Intel Xeon).", "melt, quench and vibrations of the glass with PET-MAD, 6 runs (122 atoms): 1,439 to 3,955 s each on 4 vCPUs (AMD EPYC, Intel Xeon).", "r²SCAN relaxation of the glass in our DFT code, 6 runs (122 atoms): 338 to 1,231 s each on 16 vCPUs (Intel Xeon).", "levels of the glass in our DFT code, once with HSE06 and twice with dielectric-dependent PBE0, 5 runs (122 atoms): 363 to 895 s each on 16 vCPUs (AMD EPYC, Intel Xeon).", "melt and quench of the insulator on the channel with PET-MAD, 10 runs (248 atoms): 619 to 1,505 s each on 16 vCPUs (AMD EPYC, Intel Xeon).", "r²SCAN relaxation of the stack in our DFT code, 10 runs (248 atoms): 288 to 809 s each on 16 vCPUs (AMD EPYC, Intel Xeon)."]}